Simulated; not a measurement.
{"film": "amorphous In–Ga–Zn oxide (In:Ga:Zn = 1:1:2)", "defect": "one H in an oxygen vacancy", "method": "Plane-wave PAW DFT in VASP 6.6.1, with the potentials In_d, Ga_d_GW, Zn, O and H, at 450 eV, in a periodic amorphous cell of about 72 metal atoms, made self-consistent at the one k-point (¼, ¼, ¼). Each run begins with a rough one in PBEsol, which in a charged cell gives a BRMIX warning, as it starts from neutral atoms. Every run is a single point at a structure that r²SCAN relaxed in our DFT code, in a cell that a learned potential had quenched. A defect's structure is a minimum from a search about one site. It needn't be the lowest there, nor its charge the stable one. The cell has one defect for about 100 O, and a uniform background cancels any charge. Its O are matched to the perfect film's by the least movement, which also names any vacant site, and a distance from the defect is from the nearest of that site and its H. r²SCAN and LAK are meta-GGAs, and HSE06 is a screened hybrid. A hyperfine coupling, as ESR or ENDOR sees it, is between the cell's one unpaired electron and a nucleus, with the atoms at rest, scalar relativity and no spin–orbit coupling. It has an isotropic (Fermi contact) part and a dipolar one, and its principal values include both. The core's polarisation is included for O, and left out for the metals. The nuclear g-factors are 5.586 for ¹H, −0.758 for ¹⁷O, 1.231 for ¹¹⁵In, 1.344 for ⁶⁹Ga and 0.350 for ⁶⁷Zn, from PySCF's table. An atom's spin is that within its own sphere, so the atoms' spins add up to less than one, and H's small sphere holds only about 37% of a neutral H atom's. The spread is the share of the atoms over which the spin lies, by the participation ratio of their spins' sizes. The pattern's standard deviation is that in field of all the ESR lines together, resolved splittings included, from the couplings of all the cell's In, Ga and H, taken as those isotopes, over all directions, at a g of 2 and in a much greater field. It isn't one line's width, and where one nucleus gives most of it, ESR may see separate lines. In, Ga and Zn count as bonded to O within 2.65, 2.35 and 2.5 Å, and to H within 2.45, 2.2 and 2.25, and H to O within 1.3.", "film's_making": "The film is modelled by 8 cubic, periodic and stoichiometric cells of 162 atoms, with no surface and no hydrogen of their own. A learned potential cooled each from a melt, at 30 K/ps from 1,900 to 700 K, at no pressure. Most compositions were cooled more slowly, but those like this one then tend to crystallise. r²SCAN relaxed the cells to zero pressure, though a cube keeps a shear stress of about 1 GPa, and aged them: it put a vacancy (neutral, and +2) or a proton at each O, or a hydride beside each metal atom, relaxed, undid that and relaxed again, and kept any form that was over 0.04 eV lower with no O–O or metal–metal bond. A wider search can still find lower ones. A sputtered or ALD film isn't made so, and its structure may differ.", "known_errors": "Such a form is almost never the stable one, and many sites have none. Of about 2,100, 99% lay over the mean of the two neighbouring charges in HSE06, and a neutral H atom by 1.7 to 3.2 eV. In eight small radicals in r²SCAN, each element's largest principal values were on average within 3% of those of PySCF with all electrons. In another, whose spin lies in a p orbital of O, r²SCAN's isotropic part there was 50% too large, and HSE06's 4%. At a Zn with spin in its d shell, the core's term that is left out can exceed the isotropic coupling. In six defects' cells in r²SCAN, four k-points moved the largest isotropic coupling by at most 3%, though in three the gap closed, so a larger cell, which wasn't tried, might not hold the electron so. LAK's and HSE06's values are at r²SCAN's structure, and would differ at their own. No second code has repeated a film.", "lab_check": "Against the largest principal values at ten nuclei, of interstitial Zn in ZnSe, H in CaF₂, muonium in MgO and the radicals ZnH, GaO and InO, HSE06's median miss was 5%, with eight within 30%, which passes our bars of 15% and three quarters. r²SCAN's was 5%, and LAK's 6%. But the only Ga and In among them, in GaO and InO, were 46 and 68% too small in HSE06, 30 and 44% in r²SCAN, and 10 and 12% in LAK. We found no measured coupling of a vacancy, or in a film.", "series": "Hyperfine couplings: single H atoms in oxygen vacancies in amorphous In–Ga–Zn oxide (In:Ga:Zn = 1:1:2)", "cell": {"name": "cell 2, site 153", "atoms_with_no_defect": "In18 Ga18 Zn36 O90", "side_Å": 12.79, "film's_density_g/cm³": 5.67}, "charge": "0", "hydrogen_is": "H on metal", "metals_about_the_vacant_site_in_the_perfect_film": "InGaZn2", "atoms_within_4_Å_of_the_defect_or_described_below,_by_their_numbers_in_this_cell,_xyz_in_Å": "the vacant site: -0.11 -0.54 0.15; H 161: 0.00 0.00 0.00; Ga 27: 1.17 0.85 0.80; Zn 40: 0.49 -0.44 -1.70; In 8: -2.18 -0.31 -0.08; O 76: -1.23 -1.96 1.28; Zn 59: 0.22 -2.85 0.27; O 109: 1.02 -2.24 -1.49; O 74: -1.42 -0.67 -2.15; O 97: 2.68 0.09 0.10; O 84: 0.95 0.23 2.52; O 134: -1.98 1.84 -0.10; O 106: 1.02 2.60 0.37; O 158: 1.22 1.22 -2.46; Zn 36: 2.98 -1.56 1.05; In 14: -0.92 -1.59 3.36; O 149: 1.88 -3.18 1.25; O 95: -3.22 -2.04 -0.61; Zn 47: -1.84 -2.69 -2.08; Zn 48: -0.66 3.35 0.99; O 123: -2.20 0.07 3.01; O 136: -1.16 -4.00 -0.61; Zn 68: 1.42 3.14 -1.45; Zn 67: -2.02 2.72 -1.86; Zn 63: -2.91 1.71 1.88; Zn 65: 1.41 -3.90 2.94; Zn 45: 0.68 -4.05 5.48; O 114: 2.38 -3.68 4.65", "about_this_form": ["In r²SCAN this form's highest filled level lies over the conduction edge or within 0.3 eV of it, so in a larger cell the band may take its electrons."], "electrons": "one more than O²⁻, OH⁻, H⁻ and H₂ need", "spin's_spread": {"r²SCAN": 0.071, "LAK": 0.065, "HSE06": 0.053}, "atom_with_the_most_spin_in_its_sphere": {"r²SCAN": "In 14", "LAK": "In 14", "HSE06": "In 14"}, "nuclei,_which_are_any_H_and_the_atoms_with_the_most_spin_or_contact_density": [{"nucleus": "¹H of atom 161", "neighbours_(and_how_many_O_each_metal_has)": "Ga at 1.66 Å (3 O), Zn at 1.83 Å (3 O), In at 2.20 Å (5 O); nearest O at 2.65 and 2.66 Å", "spin_in_s,_p_and_d": {"r²SCAN": "0.002 0.000 0.000", "LAK": "0.002 0.000 0.000", "HSE06": "0.001 0.000 0.000"}, "isotropic_coupling_MHz": {"r²SCAN": 7.5, "LAK": 6.0, "HSE06": 5.6}, "principal_values_MHz": {"r²SCAN": [6.6, 7.1, 8.8], "LAK": [5.1, 5.6, 7.4], "HSE06": [4.6, 5.2, 7.1]}}, {"nucleus": "¹¹⁵In of atom 14", "neighbours": "O at 2.12, 2.13, 2.15 and 2.28 Å; nearest metal Zn at 3.02 Å", "from_the_defect_Å": 3.48, "in_the_perfect_film": "O at 2.06, 2.10, 2.12, 2.28, 2.38 and 2.49 Å; nearest metal Zn at 2.93 Å", "moved_from_there_Å": 0.36, "spin_in_s,_p_and_d": {"r²SCAN": "0.076 0.046 0.010", "LAK": "0.081 0.051 0.008", "HSE06": "0.092 0.049 0.011"}, "isotropic_coupling_MHz": {"r²SCAN": 2321, "LAK": 2293, "HSE06": 2592}, "principal_values_MHz": {"r²SCAN": [2265, 2271, 2427], "LAK": [2232, 2236, 2412], "HSE06": [2530, 2534, 2712]}}, {"nucleus": "¹⁷O of atom 76", "neighbours_(and_how_many_O_each_metal_has)": "Zn at 1.98 Å (4 O), In at 2.13 Å (4 O), In at 2.26 Å (6 O), In at 2.34 Å (5 O)", "from_the_defect_Å": 2.13, "in_the_perfect_film": "In at 2.06 Å (6 O), Zn at 2.06 Å (5 O), Zn at 2.07 Å (4 O), In at 2.17 Å (5 O)", "moved_from_there_Å": 1.27, "spin_in_s,_p_and_d": {"r²SCAN": "0.007 0.060 0.000", "LAK": "0.007 0.065 0.000", "HSE06": "0.008 0.062 0.000"}, "isotropic_coupling_MHz": {"r²SCAN": -61.5, "LAK": -63.8, "HSE06": -66.6}, "principal_values_MHz": {"r²SCAN": [-50.0, -50.1, -84.5], "LAK": [-52.2, -52.5, -86.5], "HSE06": [-54.3, -54.5, -91.1]}}, {"nucleus": "⁶⁷Zn of atom 65", "neighbours": "O at 1.89, 1.89 and 1.98 Å; nearest metal Zn at 2.65 Å", "from_the_defect_Å": 4.63, "in_the_perfect_film": "O at 1.88, 1.97, 1.99 and 2.07 Å; nearest metal Zn at 2.87 Å", "moved_from_there_Å": 0.58, "spin_in_s,_p_and_d": {"r²SCAN": "0.017 0.026 0.013", "LAK": "0.016 0.028 0.013", "HSE06": "0.019 0.028 0.011"}, "isotropic_coupling_MHz": {"r²SCAN": 75.7, "LAK": 69.6, "HSE06": 79.1}, "principal_values_MHz": {"r²SCAN": [68.6, 69.7, 88.6], "LAK": [61.7, 62.9, 84.3], "HSE06": [71.9, 72.9, 92.5]}}, {"nucleus": "¹⁷O of atom 114", "neighbours_(and_how_many_O_each_metal_has)": "Zn at 1.93 Å (3 O), Zn at 1.97 Å (4 O), Zn at 1.98 Å (3 O), Zn at 2.07 Å (4 O)", "from_the_defect_Å": 6.03, "in_the_perfect_film": "Zn at 1.92 Å (4 O), Zn at 1.98 Å (4 O), Zn at 1.99 Å (4 O), In at 2.28 Å (6 O)", "moved_from_there_Å": 1.61, "spin_in_s,_p_and_d": {"r²SCAN": "0.006 0.039 0.000", "LAK": "0.006 0.043 0.000", "HSE06": "0.006 0.037 0.000"}, "isotropic_coupling_MHz": {"r²SCAN": -53.6, "LAK": -54.8, "HSE06": -54.3}, "principal_values_MHz": {"r²SCAN": [-45.8, -46.0, -68.9], "LAK": [-47.0, -47.2, -70.1], "HSE06": [-46.4, -46.7, -69.8]}}, {"nucleus": "⁶⁷Zn of atom 45", "neighbours": "O at 1.83, 1.93 and 2.02 Å; nearest metal Zn at 2.65 Å", "from_the_defect_Å": 6.43, "in_the_perfect_film": "O at 1.87, 1.92, 1.99 and 2.15 Å; nearest metal Zn at 2.69 Å", "moved_from_there_Å": 0.77, "spin_in_s,_p_and_d": {"r²SCAN": "0.005 0.007 0.010", "LAK": "0.003 0.007 0.011", "HSE06": "0.005 0.009 0.009"}, "isotropic_coupling_MHz": {"r²SCAN": 21.1, "LAK": 14.6, "HSE06": 21.7}, "principal_values_MHz": {"r²SCAN": [17.3, 20.3, 25.6], "LAK": [10.5, 13.5, 19.8], "HSE06": [18.0, 20.6, 26.6]}}, {"nucleus": "¹¹⁵In of atom 8", "neighbours": "O at 2.09, 2.16, 2.18, 2.24 and 2.34 Å; H at 2.20 Å; nearest metal Zn at 2.91 Å", "from_the_defect_Å": 2.09, "in_the_perfect_film": "O at 2.04, 2.10, 2.15, 2.21 and 2.23 Å; nearest metal Zn at 2.92 Å", "moved_from_there_Å": 0.5, "spin_in_s,_p_and_d": {"r²SCAN": "0.003 0.002 0.001", "LAK": "0.003 0.002 0.001", "HSE06": "0.003 0.002 0.001"}, "isotropic_coupling_MHz": {"r²SCAN": 107, "LAK": 85, "HSE06": 91}, "principal_values_MHz": {"r²SCAN": [104, 104, 111], "LAK": [82, 82, 90], "HSE06": [88, 89, 96]}}], "ESR_pattern's_standard_deviation_mT": {"whole": {"r²SCAN": 238.9, "LAK": 235.8, "HSE06": 266.4}, "without_the_nucleus_that_adds_most": {"r²SCAN": 16.6, "LAK": 12.5, "HSE06": 12.6}}, "run_times": ["r²SCAN single point with spin, and hyperfine couplings, in VASP (162 atoms): 2,238 s on 16 vCPUs (AMD EPYC).", "LAK single point with spin, and hyperfine couplings, in VASP (162 atoms): 2,106 s on 16 vCPUs (AMD EPYC).", "HSE06 single point with spin, and hyperfine couplings, in VASP (162 atoms): 3,984 s on 32 vCPUs (AMD EPYC)."]}